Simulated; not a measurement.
{"film": "amorphous In–Ga–Zn oxide (In:Ga:Zn = 5:1:3)", "defect": "an oxygen vacancy", "method": "Plane-wave PAW DFT in VASP 6.6.1, with the potentials In_d, Ga_d_GW, Zn, O and H, at 450 eV, in a periodic amorphous cell of about 72 metal atoms, made self-consistent at the one k-point (¼, ¼, ¼). Each run begins with a rough one in PBEsol, which in a charged cell gives a BRMIX warning, as it starts from neutral atoms. Every run is a single point at a structure that r²SCAN relaxed in our DFT code, in a cell that a learned potential had quenched. A defect's structure is a minimum from a search about one site. It needn't be the lowest there, nor its charge the stable one. The cell has one defect for about 100 O, and a uniform background cancels any charge. Its O are matched to the perfect film's by the least movement, which also names any vacant site, and a distance from the defect is from the nearest of that site and its H. r²SCAN and LAK are meta-GGAs, and HSE06 is a screened hybrid. A hyperfine coupling, as ESR or ENDOR sees it, is between the cell's one unpaired electron and a nucleus, with the atoms at rest, scalar relativity and no spin–orbit coupling. It has an isotropic (Fermi contact) part and a dipolar one, and its principal values include both. The core's polarisation is included for O, and left out for the metals. The nuclear g-factors are 5.586 for ¹H, −0.758 for ¹⁷O, 1.231 for ¹¹⁵In, 1.344 for ⁶⁹Ga and 0.350 for ⁶⁷Zn, from PySCF's table. An atom's spin is that within its own sphere, so the atoms' spins add up to less than one, and H's small sphere holds only about 37% of a neutral H atom's. The spread is the share of the atoms over which the spin lies, by the participation ratio of their spins' sizes. The pattern's standard deviation is that in field of all the ESR lines together, resolved splittings included, from the couplings of all the cell's In, Ga and H, taken as those isotopes, over all directions, at a g of 2 and in a much greater field. It isn't one line's width, and where one nucleus gives most of it, ESR may see separate lines. In, Ga and Zn count as bonded to O within 2.65, 2.35 and 2.5 Å, and to H within 2.45, 2.2 and 2.25, and H to O within 1.3. Sites with no such form, which can be most of them, give no value. Two sites that lead to one form count once, and a quantity is over those that have it in all its methods.", "film's_making": "The film is modelled by 6 cubic, periodic and stoichiometric cells of 168 atoms, with no surface and no hydrogen of their own. A learned potential cooled each from a melt, at 10 K/ps from 1,900 to 700 K, at no pressure. 2 more of this film's cells were dropped for beginning to crystallise. r²SCAN relaxed the cells to zero pressure, though a cube keeps a shear stress of about 1 GPa, and aged them: it put a vacancy (neutral, and +2) or a proton at each O, or a hydride beside each metal atom, relaxed, undid that and relaxed again, and kept any form that was over 0.04 eV lower with no O–O or metal–metal bond. A wider search can still find lower ones. A sputtered or ALD film isn't made so, and its structure may differ.", "known_errors": "Such a form is almost never the stable one, and many sites have none. Of about 2,100, 99% lay over the mean of the two neighbouring charges in HSE06, and a neutral H atom by 1.7 to 3.2 eV. In eight small radicals in r²SCAN, each element's largest principal values were on average within 3% of those of PySCF with all electrons. In another, whose spin lies in a p orbital of O, r²SCAN's isotropic part there was 50% too large, and HSE06's 4%. At a Zn with spin in its d shell, the core's term that is left out can exceed the isotropic coupling. In six defects' cells in r²SCAN, four k-points moved the largest isotropic coupling by at most 3%, though in three the gap closed, so a larger cell, which wasn't tried, might not hold the electron so. LAK's and HSE06's values are at r²SCAN's structure, and would differ at their own. No second code has repeated a film.", "lab_check": "Against the largest principal values at ten nuclei, of interstitial Zn in ZnSe, H in CaF₂, muonium in MgO and the radicals ZnH, GaO and InO, HSE06's median miss was 5%, with eight within 30%, which passes our bars of 15% and three quarters. r²SCAN's was 5%, and LAK's 6%. But the only Ga and In among them, in GaO and InO, were 46 and 68% too small in HSE06, 30 and 44% in r²SCAN, and 10 and 12% in LAK. We found no measured coupling of a vacancy, or in a film.", "summary_of": "Hyperfine couplings", "density_g/cm³": 6.31, "cells": 6, "the standard deviation of the whole ESR pattern at charge +1, in mT": {"values": 15, "how_many_of_those_are_of_a_form_that": {"is shallow in r²SCAN, and may ionise in a larger cell": 13, "relaxes to another structure in HSE06": 2, "relaxes to another structure in HSE06, and ionises": 1, "lies over another that a wider search found at its site": 1}, "mean": {"r²SCAN": 167.8, "LAK": 166.3, "HSE06": 182.0}, "standard_deviation": {"r²SCAN": 126.9, "LAK": 134.1, "HSE06": 137.9}, "least": {"r²SCAN": 24.3, "LAK": 18.7, "HSE06": 22.6}, "most": {"r²SCAN": 412.1, "LAK": 425.2, "HSE06": 455.2}}, "¹¹⁵In's isotropic coupling at the metal with the most spin at charge +1, in MHz": {"values": 7, "how_many_of_those_are_of_a_form_that": {"is shallow in r²SCAN, and may ionise in a larger cell": 7, "relaxes to another structure in HSE06, and ionises": 1, "relaxes to another structure in HSE06": 1}, "mean": {"r²SCAN": 2446, "LAK": 2489, "HSE06": 2645}, "standard_deviation": {"r²SCAN": 1252, "LAK": 1359, "HSE06": 1360}, "least": {"r²SCAN": 796, "LAK": 755, "HSE06": 863}, "most": {"r²SCAN": 4007, "LAK": 4137, "HSE06": 4430}, "mean_by_the_atom's_neighbours,_or_for_a_hydroxyl's_H_by_its_O's": {"4 O (4 values)": {"r²SCAN": 2553, "LAK": 2633, "HSE06": 2726}, "5 O (3 values)": {"r²SCAN": 2303, "LAK": 2297, "HSE06": 2538}}}, "⁶⁷Zn's isotropic coupling at the metal with the most spin at charge +1, in MHz": {"values": 4, "how_many_of_those_are_of_a_form_that": {"is shallow in r²SCAN, and may ionise in a larger cell": 4, "lies over another that a wider search found at its site": 1}, "mean": {"r²SCAN": 310, "LAK": 324, "HSE06": 315}, "standard_deviation": {"r²SCAN": 78, "LAK": 75, "HSE06": 75}, "least": {"r²SCAN": 239, "LAK": 258, "HSE06": 249}, "most": {"r²SCAN": 386, "LAK": 401, "HSE06": 393}}, "⁶⁹Ga's isotropic coupling at the metal with the most spin at charge +1, in MHz": {"values": 4, "how_many_of_those_are_of_a_form_that": {"is shallow in r²SCAN, and may ionise in a larger cell": 2, "relaxes to another structure in HSE06": 1}, "mean": {"r²SCAN": 983, "LAK": 1016, "HSE06": 1023}, "standard_deviation": {"r²SCAN": 315, "LAK": 344, "HSE06": 360}, "least": {"r²SCAN": 578, "LAK": 585, "HSE06": 579}, "most": {"r²SCAN": 1294, "LAK": 1380, "HSE06": 1403}}}